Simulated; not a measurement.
{"formula": "K3AlBi2", "space_group": "Ibam", "property": "Bader charges", "method": {"name": "r²SCAN+rVV10, with Bader's analysis of the density", "program": "our DFT code", "known_error": "In our tests on over 100 crystals, our DFT code's and VASP's mean charges of an element differed by 0.01 e in the median, and by about 0.3 e at most, in perchlorates, where our DFT code's match a calculation with all the electrons."}, "notes": ["A Bader charge is not an oxidation state: in a salt it's usually smaller, and in an alloy it also counts how the atoms share the space.", "Our own script averages the atoms' charges, and gives any maximum of the density on a bond between two like atoms of a non-metal or metalloid to those atoms.", "The values leave out spin–orbit coupling.", "The remaining notes are on the crystal's structure and ground state.", "The ground state's two gaps alone don't show whether spin–orbit coupling has inverted the bands.", "Without spin–orbit coupling, the gap in r²SCAN+rVV10 of a compound of Pb, Bi or Po can be far wider than the real one, as it is in PbTe and Bi₂Te₃.", "With spin–orbit coupling a gap in r²SCAN+rVV10 is usually too narrow, unless the bands are inverted, so it needn't be nearer the real one than the gap without."], "structure": {"cell": {"a": 8.586, "b": 15.012, "c": 7.276}, "sites": [["K", "4a", 0, 0, 0.25], ["K", "8j", 0.1935, 0.3246, 0], ["Al", "4b", 0.5, 0, 0.25], ["Bi", "8j", 0.1892, 0.5954, 0]], "relaxed_in": "r²SCAN+rVV10", "starting_structure": "a calculated one, made by putting other elements into a structure from the Materials Project or the Crystallography Open Database and relaxing it with the learned potential PET-OMat"}, "values": {"mean_charges_e": {"K": 0.74, "Al": 1.27, "Bi": -1.75}, "mean_basin_volumes_Å3": {"K": 26.8, "Al": 14.6, "Bi": 68.5}}, "ground_state": {"method": "r²SCAN+rVV10", "program": "our DFT code", "energy_above_hull_meV_per_atom": 0, "magnetic_order": "none"}, "run_times": {"this_property": ["Our DFT code, r²SCAN+rVV10 single point with Bader charges (12 atoms, 75 k-points): 47 s on 4 vCPUs (Intel Xeon)."]}}